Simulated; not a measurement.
{"formula": "CaSi2O5", "space_group": "P-1", "property": "quasiparticle band gap", "method": {"name": "G₀W₀ from r²SCAN, without phonons or spin–orbit coupling", "program": "dft", "known_error": "In our tests on 11 crystals to which it gave over 7 eV, G₀W₀ from r²SCAN missed the measured band gap by 0.45 eV on average and by up to 0.9, and was too wide in all five oxides and too narrow in three of four fluorides."}, "notes": ["Those differ slightly, which adds to the error of any difference between the runs, and can by itself fail a check.", "Excitons absorb light below this gap: by some tens of meV in a covalent semiconductor, by up to several tenths of an eV in an oxide, and by 1 to 4 eV where molecular ions or separate groups, such as NO₂⁻ or VO₄³⁻, hold them.", "The DFT code gives the quasiparticle levels, and our own scripts extrapolate them in plane waves and k-points and interpolate them onto a denser mesh of k-points.", "Coordinates of k are in the reciprocal axes of the conventional cell.", "The remaining notes are on the crystal's structure and ground state.", "The measured crystal that matches it was made under high pressure, and may be only metastable at normal pressure."], "structure": {"cell": {"a": 6.52, "b": 7.243, "c": 7.55, "alpha": 69.52, "beta": 81.62, "gamma": 84.79}, "sites": [["Ca", "2i", 0.113, 0.5291, 0.2134], ["Ca", "2i", 0.318, 0.9587, 0.3202], ["Si", "1a", 0, 0, 0], ["Si", "1h", 0.5, 0.5, 0.5], ["Si", "2i", 0.1581, 0.1841, 0.5785], ["Si", "2i", 0.3, 0.7468, 0.778], ["Si", "2i", 0.3739, 0.3015, 0.93], ["O", "2i", 0.025, 0.8477, 0.2417], ["O", "2i", 0.0696, 0.199, 0.387], ["O", "2i", 0.1204, 0.8054, 0.9339], ["O", "2i", 0.2167, 0.496, 0.9002], ["O", "2i", 0.2496, 0.3998, 0.5386], ["O", "2i", 0.2537, 0.1002, 0.9853], ["O", "2i", 0.3263, 0.9985, 0.6338], ["O", "2i", 0.3846, 0.6893, 0.5809], ["O", "2i", 0.4499, 0.6573, 0.2554], ["O", "2i", 0.4779, 0.2761, 0.1231]], "relaxed_in": "r²SCAN", "starting_structure": "a measured one from the Crystallography Open Database"}, "values": {"band_gap_eV": 8.32, "gap_type": "indirect", "valence_top_at": "zone-boundary point k = (0.5, 0, 0.5)", "conduction_bottom_at": "Γ", "least_direct_gap_eV": 8.54, "least_direct_gap_at": "near k = (0.07, 0.04, 0.01)", "numerical_error_eV": 0.08, "quasiparticle_weight_at_valence_top": 0.81, "quasiparticle_weight_at_conduction_bottom": 0.86, "gap_between_the_same_states_in_r²SCAN_eV": 5.86, "gap_between_the_same_states_with_bare_exchange_eV": 16.0}, "ground_state": {"method": "r²SCAN", "program": "dft", "energy_above_hull_meV_per_atom": 62, "band_gap_eV": 5.86, "magnetic_order": "none"}, "notes_on_the_results": {"notes": ["On 18 k-points, with the screening and the empty bands cut off at 100 eV, G₀W₀'s gap is an unconverged 7.79 eV. Extrapolating the mesh, from 8 and 18 points, changes that by −0.01 eV. Extrapolating the basis, by runs with harder PAW files and cutoffs of up to 260 eV on a coarser mesh, and by a remainder that is fitted to higher cutoffs in small cells, changes it by +0.54 eV. An edge lies between the mesh's points, where the correction is interpolated. The numerical error is about ±0.08 eV, mostly from the basis.", "Leaving out phonons usually makes so wide a gap wider than the real one, but G₀W₀ itself can fall short here, and the two errors then partly cancel: against measured gaps with the phonons' narrowing removed, G₀W₀ from r²SCAN was 0.3 eV too narrow in MgO and 0.9 in LiF."]}, "run_times": {"this_property": ["G₀W₀@r²SCAN quasiparticle energies with their ground state, 2 runs (32 atoms, 846 bands, 100 eV screening cutoff): 18 s (8 k-points) and 33 s (18 k-points) on 16 vCPUs (AMD EPYC).", "G₀W₀@r²SCAN quasiparticle energies with their ground state (32 atoms, 2 k-points, 846 bands, 100 eV screening cutoff): 17 s on 4 vCPUs (AMD EPYC).", "G₀W₀@r²SCAN quasiparticle energies with their ground state (32 atoms, 2 k-points, 903 bands, 105 eV screening cutoff): 3.1 min on 4 vCPUs (AMD EPYC).", "G₀W₀@r²SCAN quasiparticle energies with their ground state, 2 runs (32 atoms, 2 k-points): 2.7 min (1,685 bands, 165 eV screening cutoff) and 9.9 min (3,239 bands, 260 eV screening cutoff) on 16 vCPUs (AMD EPYC).", "r²SCAN single point with band energies (32 atoms, 36 k-points, bands at 9 k-points): 8 s on 16 vCPUs (AMD EPYC).", "Together these used 3.8 vCPU-hours."]}}